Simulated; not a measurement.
{"material": "amorphous SiO₂/largely crystalline HfO₂ with an oxide layer of 50% Ga and 50% In", "family": "dipole layers between amorphous silica and largely crystalline hafnia", "design": {"dopant": "Ga", "codopant": "In", "share": 50}, "added_cations_1e14_per_cm2": {"Ga": 3.63, "In": 3.63}, "method": "Learned potentials made this structure. NEP89 quenched the two films, and PET-MAD relaxed them, and then, with every mass set to 25 u, melted the middle of the stack at 5000 K, held it at 3200 K for 4.5 ps, cooled it to 1400 K in 9 ps and then to 100 K, and relaxed it. r²SCAN at 500 eV (PAW, Γ point, dipole correction) then relaxed it for up to 12 steps, towards 0.12 eV/Å. Atoms tagged 0 stayed where the potentials put them, and those tagged 2 moved as one body. The undoped stacks' and crystalline oxides' values were calculated beforehand in the DFT code, with the same PAW files. A threshold shift is the vacuum step of a blank, which is the same stack with a layer of HfO₂, less this stack's.", "check_against_measurements": "This method missed its check: for six elements, differences between mean shifts were 0.32 V off, where 0.25 was allowed and predicting no change gives 0.44. That supports a large change's direction, and not its size. The other quantities are unchecked. No measured shift was compared for Ga. No measured shift was compared for In.", "limits": "There is no silicon channel, gate metal or fixed charge, and the layer was put at the interface by hand. The potentials have no explicit long-range electrostatics. PET-MAD's energies favour large dipoles more than r²SCAN's do, so it probably exaggerates differences between layers. The slab's free faces can set its gap. The melt's height is fixed by an assumed volume for each oxide, which the added thickness mostly repeats.", "note": "This is one small glass. Its step scatters from glass to glass by 0.6 to 1.2 V, depending on the layer, so only the mean of many is a prediction. A state's shares are as the DFT code divides it among the atoms, and another division would give other shares.", "zero_of_the_shifts": "The blank only adds HfO₂ to HfO₂, which should shift nothing, yet its vacuum step lies 0.26 ± 0.05 V from that of the stack with no layer, for an unknown cause. So the zero of these shifts is unsure by about that much, and those from the blank were mostly more negative than the measured ones. This layer's mean shift is negative from the blank and positive from the stack with no layer, so the calculation doesn't show which way it moves a threshold.", "threshold_shift_of_all_cells_V": {"mean": -0.091, "standard_error": 0.069, "cells": 128, "mean_from_the_stack_with_no_layer": 0.173}, "r2SCAN": {"vacuum_step_hafnia_less_silica_eV": -1.67, "slab_gap_eV": 3.465, "highest_filled_state_shares": {"O": 0.96, "Si": 0.0, "Hf": 0.03, "In": 0.01, "Ga": 0.0}, "lowest_empty_state_shares": {"O": 0.56, "Si": 0.02, "Hf": 0.08, "In": 0.21, "Ga": 0.13}, "threshold_shift_V": -0.007, "largest_force_left_eV_per_angstrom": 0.058, "dopants": {"Ga": {"effective_coordination_number": 3.86, "oxygen_bond_angstrom": 1.846, "share_of_its_oxygens_on_Si": 0.33, "share_of_its_oxygens_on_Hf": 0.53}, "In": {"effective_coordination_number": 5.55, "oxygen_bond_angstrom": 2.197, "share_of_its_oxygens_on_Si": 0.41, "share_of_its_oxygens_on_Hf": 0.55}}, "Si_O_Si_bridges": 44, "oxygens_on_one_Si": 8, "O_O_bonds": 0}, "structure_from_the_learned_potentials": {"cell_angstrom": [10.5, 10.5, 29.0], "elements": "O O O O Si O O Si Si Si O O Si O O O O Si Si O O O O O Si Si O Si O O O O O Si Si Si O Si Si Si Si O O O O O O Si O O O O O O O O O O Si Si Si O O Si O O Si O O O Si O O O Hf O O Hf O O O Hf O O Hf O Hf Hf O O O O Hf Hf Hf O O O Hf Hf O O O O O O O Hf Hf Hf Hf O O Hf Hf O O O O Hf O O Hf Hf O Hf O Hf O O O Hf O O O O O O Hf O O O O O In Ga O O O O Ga O O O O Ga Ga O In In O O In O", "tags": "01001011111001110110111010011010100000000111001001101010000100000110111021211212122221222112111221122222221111111222111112112112121212122222121111111111111111111111", "positions_angstrom": [[6.782, 2.084, 7.556], [8.546, 8.557, 11.038], [2.41, 1.189, 8.353], [6.141, 0.869, 5.316], [1.084, 6.346, 12.206], [6.708, 7.78, 6.585], [6.563, 4.756, 11.25], [10.29, 0.877, 11.593], [10.438, 5.301, 9.843], [9.242, 6.942, 14.064], [2.496, 6.958, 12.553], [4.824, 8.987, 5.437], [7.979, 6.825, 7.003], [5.023, 2.362, 12.107], [4.459, 6.007, 10.166], [0.97, 6.33, 10.582], [10.348, 5.186, 8.238], [2.388, 0.385, 9.783], [8.242, 7.35, 9.949], [9.706, 1.882, 7.959], [1.221, 0.66, 10.87], [10.339, 7.117, 12.898], [9.011, 5.955, 10.324], [5.014, 4.557, 7.753], [4.768, 2.062, 10.502], [10.426, 5.354, 6.623], [1.465, 5.712, 6.171], [0.932, 3.442, 12.001], [2.212, 9.338, 9.341], [2.702, 5.34, 8.449], [0.416, 3.85, 10.483], [10.083, 3.88, 6.066], [10.415, 2.259, 12.445], [9.359, 0.531, 8.793], [7.016, 2.098, 5.943], [4.957, 0.007, 6.044], [5.346, 5.989, 5.495], [6.513, 0.741, 8.413], [1.21, 9.049, 8.077], [5.143, 7.518, 6.104], [9.977, 2.309, 6.412], [5.453, 6.629, 12.614], [7.084, 10.323, 12.741], [0.882, 4.826, 12.833], [9.336, 6.486, 6.127], [7.905, 10.429, 8.432], [3.724, 0.822, 10.525], [2.366, 6.455, 7.322], [0.948, 1.643, 6.077], [0.815, 7.254, 17.842], [6.073, 1.367, 9.843], [7.331, 5.355, 7.192], [8.284, 8.29, 13.792], [8.602, 1.874, 5.603], [4.153, 3.412, 9.824], [1.222, 7.476, 7.867], [6.362, 3.542, 5.543], [3.753, 7.246, 6.968], [2.174, 0.802, 6.757], [5.802, 6.16, 11.061], [5.979, 4.816, 6.473], [10.334, 9.829, 8.352], [5.356, 10.391, 7.642], [4.13, 4.898, 9.07], [1.809, 9.721, 6.729], [9.912, 7.24, 15.524], [3.843, 2.898, 13.148], [3.577, 0.885, 5.937], [9.271, 0.956, 10.341], [6.651, 7.193, 10.163], [8.342, 9.372, 12.477], [8.545, 7.534, 8.322], [7.685, 5.606, 21.857], [4.362, 4.627, 18.298], [2.434, 6.725, 22.154], [4.437, 9.732, 17.662], [4.229, 1.777, 17.652], [9.436, 1.473, 22.155], [4.028, 7.169, 17.909], [7.683, 8.132, 21.665], [6.059, 7.717, 16.267], [4.184, 4.141, 23.254], [4.175, 2.884, 21.671], [5.934, 8.097, 23.617], [2.433, 1.476, 22.155], [7.012, 4.673, 18.823], [5.936, 6.723, 22.149], [4.183, 9.39, 23.252], [2.436, 5.291, 23.684], [0.324, 1.846, 17.901], [7.602, 9.68, 18.181], [0.681, 8.131, 21.668], [7.765, 8.188, 19.557], [3.214, 0.837, 16.065], [4.008, 2.893, 19.445], [5.937, 5.289, 23.677], [0.682, 2.882, 21.673], [5.777, 9.803, 19.825], [5.974, 0.519, 18.175], [5.935, 1.474, 22.154], [9.435, 2.846, 23.625], [2.431, 8.098, 23.623], [5.934, 0.038, 23.68], [2.435, 0.04, 23.681], [4.183, 0.359, 21.862], [7.683, 2.882, 21.67], [4.148, 1.96, 14.446], [6.007, 5.981, 17.685], [7.826, 3.129, 19.585], [0.759, 2.999, 19.574], [4.207, 8.601, 19.487], [2.151, 9.407, 16.202], [7.189, 2.927, 14.266], [0.684, 9.387, 23.252], [7.685, 9.386, 23.25], [9.435, 0.036, 23.682], [2.389, 9.438, 19.532], [2.406, 6.889, 20.034], [5.99, 7.136, 19.8], [9.33, 0.493, 18.261], [9.489, 1.702, 20.067], [7.685, 0.357, 21.863], [2.639, 5.666, 18.449], [4.167, 8.377, 16.059], [9.433, 8.095, 23.62], [0.807, 8.326, 19.65], [4.281, 4.422, 13.519], [7.686, 4.14, 23.25], [2.42, 4.234, 19.868], [9.433, 5.289, 23.679], [5.866, 2.027, 19.866], [0.685, 4.138, 23.256], [2.427, 1.743, 19.993], [5.933, 2.849, 23.622], [3.514, 6.75, 15.194], [0.685, 0.355, 21.862], [0.686, 5.604, 21.863], [2.433, 2.848, 23.627], [9.436, 6.723, 22.15], [4.176, 8.134, 21.668], [9.46, 6.995, 20.022], [4.183, 5.608, 21.862], [9.698, 9.524, 19.554], [9.602, 4.199, 19.438], [7.775, 8.871, 16.145], [3.831, 6.261, 13.505], [9.723, 9.738, 16.626], [8.355, 5.566, 14.096], [1.751, 2.084, 15.612], [6.494, 4.958, 16.092], [7.966, 4.116, 15.469], [7.989, 7.014, 17.824], [2.438, 2.867, 12.338], [9.75, 10.223, 12.59], [1.178, 4.442, 17.688], [0.571, 8.491, 16.34], [0.581, 3.09, 16.51], [6.734, 0.255, 16.076], [6.118, 0.922, 14.214], [6.48, 4.594, 13.252], [7.755, 1.784, 18.082], [9.496, 4.074, 16.407], [9.65, 5.733, 18.015], [4.364, 10.037, 14.942]]}, "structure_after_r2SCAN": {"cell_angstrom": [10.5, 10.5, 29.0], "elements": "O O O O Si O O Si Si Si O O Si O O O O Si Si O O O O O Si Si O Si O O O O O Si Si Si O Si Si Si Si O O O O O O Si O O O O O O O O O O Si Si Si O O Si O O Si O O O Si O O O Hf O O Hf O O O Hf O O Hf O Hf Hf O O O O Hf Hf Hf O O O Hf Hf O O O O O O O Hf Hf Hf Hf O O Hf Hf O O O O Hf O O Hf Hf O Hf O Hf O O O Hf O O O O O O Hf O O O O O In Ga O O O O Ga O O O O Ga Ga O In In O O In O", "tags": "01001011111001110110111010011010100000000111001001101010000100000110111021211212122221222112111221122222221111111222111112112112121212122222121111111111111111111111", "positions_angstrom": [[6.782, 2.084, 7.556], [8.695, 8.578, 10.942], [2.41, 1.189, 8.353], [6.141, 0.869, 5.316], [1.235, 6.439, 12.028], [6.708, 7.78, 6.585], [6.581, 4.832, 11.326], [10.362, 0.968, 11.571], [10.476, 5.305, 9.82], [9.497, 6.974, 13.854], [2.616, 7.113, 12.375], [4.824, 8.987, 5.437], [7.979, 6.825, 7.003], [5.094, 2.396, 12.033], [4.504, 6.02, 10.139], [1.074, 6.34, 10.428], [10.348, 5.186, 8.238], [2.421, 0.387, 9.773], [8.302, 7.347, 9.933], [9.706, 1.882, 7.959], [1.283, 0.747, 10.852], [10.501, 7.265, 12.641], [9.069, 5.962, 10.341], [5.014, 4.557, 7.753], [4.786, 2.068, 10.457], [10.426, 5.354, 6.623], [1.465, 5.712, 6.171], [1.037, 3.509, 11.957], [2.208, 9.34, 9.347], [2.702, 5.34, 8.449], [0.483, 3.87, 10.452], [10.083, 3.88, 6.066], [10.503, 2.346, 12.438], [9.359, 0.531, 8.793], [7.016, 2.098, 5.943], [4.957, 0.007, 6.044], [5.346, 5.989, 5.495], [6.513, 0.741, 8.413], [1.21, 9.049, 8.077], [5.143, 7.518, 6.104], [9.977, 2.309, 6.412], [5.503, 6.804, 12.564], [7.208, 10.295, 12.554], [1.058, 4.939, 12.732], [9.336, 6.486, 6.127], [7.905, 10.429, 8.432], [3.779, 0.802, 10.491], [2.366, 6.455, 7.322], [0.948, 1.643, 6.077], [1.238, 7.407, 17.425], [6.107, 1.387, 9.833], [7.331, 5.355, 7.192], [8.507, 8.327, 13.68], [8.602, 1.874, 5.603], [4.14, 3.411, 9.805], [1.222, 7.476, 7.867], [6.362, 3.542, 5.543], [3.753, 7.246, 6.968], [2.174, 0.802, 6.757], [5.839, 6.221, 11.043], [5.979, 4.816, 6.473], [10.334, 9.829, 8.352], [5.356, 10.391, 7.642], [4.13, 4.898, 9.07], [1.809, 9.721, 6.729], [10.312, 7.196, 15.254], [3.946, 3.022, 13.058], [3.577, 0.885, 5.937], [9.314, 0.991, 10.339], [6.714, 7.232, 10.152], [8.503, 9.404, 12.349], [8.545, 7.534, 8.322], [8.106, 5.814, 21.379], [4.752, 4.845, 17.814], [2.854, 6.933, 21.675], [4.761, 9.931, 17.22], [4.568, 1.962, 17.283], [9.856, 1.681, 21.677], [4.447, 7.381, 17.524], [8.104, 8.34, 21.187], [6.348, 7.845, 15.795], [4.604, 4.349, 22.775], [4.596, 3.092, 21.192], [6.355, 8.305, 23.138], [2.854, 1.684, 21.677], [7.433, 4.836, 18.254], [6.356, 6.931, 21.67], [4.604, 9.598, 22.773], [2.857, 5.499, 23.205], [0.764, 1.982, 17.452], [7.985, 9.881, 17.763], [1.101, 8.339, 21.189], [8.184, 8.359, 19.09], [3.472, 0.961, 15.759], [4.415, 3.127, 18.985], [6.358, 5.497, 23.199], [1.103, 3.09, 21.194], [6.147, 10.004, 19.371], [6.335, 0.727, 17.74], [6.356, 1.682, 21.675], [9.855, 3.054, 23.147], [2.852, 8.306, 23.145], [6.355, 0.246, 23.202], [2.856, 0.248, 23.203], [4.604, 0.567, 21.383], [8.104, 3.09, 21.191], [4.431, 2.197, 14.37], [6.35, 6.168, 17.229], [8.246, 3.317, 19.091], [1.163, 3.191, 19.099], [4.584, 8.797, 19.062], [2.448, 9.558, 15.866], [7.409, 2.988, 13.952], [1.104, 9.595, 22.774], [8.105, 9.594, 22.772], [9.856, 0.244, 23.204], [2.786, 9.662, 19.108], [2.822, 7.092, 19.56], [6.416, 7.304, 19.34], [9.726, 0.665, 17.78], [9.885, 1.9, 19.583], [8.105, 0.565, 21.385], [3.007, 5.888, 17.917], [4.473, 8.563, 15.675], [9.854, 8.303, 23.141], [1.228, 8.525, 19.187], [4.308, 4.567, 13.38], [8.107, 4.348, 22.772], [2.79, 4.458, 19.334], [9.854, 5.497, 23.201], [6.292, 2.253, 19.398], [1.106, 4.346, 22.778], [2.838, 1.973, 19.537], [6.354, 3.057, 23.143], [3.599, 6.869, 15.092], [1.106, 0.563, 21.384], [1.107, 5.812, 21.385], [2.854, 3.056, 23.149], [9.857, 6.931, 21.672], [4.596, 8.342, 21.189], [9.863, 7.19, 19.542], [4.604, 5.816, 21.384], [10.119, 9.718, 19.076], [10.017, 4.403, 18.929], [8.041, 9.069, 15.737], [3.872, 6.385, 13.386], [10.056, 9.859, 16.156], [8.654, 5.605, 13.827], [2.013, 2.163, 15.131], [6.763, 5.067, 15.578], [8.294, 4.087, 15.115], [8.341, 7.214, 17.332], [2.538, 2.919, 12.261], [9.878, 10.28, 12.552], [1.575, 4.63, 17.13], [0.901, 8.6, 15.92], [0.943, 3.244, 16.049], [6.979, 0.412, 15.715], [6.3, 1.099, 13.868], [6.522, 4.85, 13.357], [8.166, 1.975, 17.589], [9.815, 4.14, 16.026], [10.033, 5.923, 17.458], [4.58, 10.214, 14.525]]}, "run_times": ["melt and quench of 2 cells with the learned potential PET-MAD, 64 runs (164 atoms): 2,065 to 4,685 s each on 4 vCPUs (AMD EPYC, Intel Xeon).", "r²SCAN relaxation, 128 runs (164 atoms): 97 to 764 s each on 16 vCPUs (AMD EPYC, Intel Xeon).", "HSE06 single point, 4 runs (164 atoms): 404 to 773 s each on 16 vCPUs (AMD EPYC, Intel Xeon)."]}